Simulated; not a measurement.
{"formula": "BaSrTe2", "space_group": "R-3m", "property": "spin–orbit splittings at the band edges", "method": {"name": "r²SCAN with spin–orbit coupling", "program": "dft", "known_error": "In our tests on 11 semiconductors with no atom heavier than tellurium, r²SCAN's split-off energies were typically 5% under the measured ones (in Carrier and Wei, arXiv:cond-mat/0403409), while its gaps are usually too narrow, and its spin splittings have had only one test against measurement (Sakano et al., arXiv:1205.3005)."}, "notes": ["The bands, and so the gap, were made self-consistent with spin–orbit coupling, with no atom moved.", "The crystal has an inversion, which with time reversal keeps every level twofold, so no band's spins are split.", "Coordinates of k are in the reciprocal axes of the conventional cell.", "The remaining notes are on the crystal's structure and ground state.", "The gap in r²SCAN+rVV10 is typically 20 to 30% too narrow, by our tests.", "With spin–orbit coupling a gap in r²SCAN+rVV10 is usually too narrow, so it needn't be nearer the real one than the gap without."], "values": {"r²SCAN_gap_without_the_coupling_eV": 1.99, "r²SCAN_gap_with_the_coupling_eV": 1.73, "valence_top_at": "Γ", "conduction_bottom_at": "zone-boundary point k = (0, 0.5, 1)", "valence_split_off_energy_eV": 0.84, "valence_spin_splitting_meV": 0, "valence_spin_splitting_coefficient_α_eV_Å": 0, "conduction_spin_splitting_meV": 0, "conduction_spin_splitting_coefficient_α_eV_Å": 0}, "structure": {"cell": {"a": 4.836, "c": 23.716}, "sites": [["Ba", "3a", 0, 0, 0], ["Sr", "3b", 0, 0, 0.5], ["Te", "6c", 0, 0, 0.2457]], "relaxed_in": "r²SCAN+rVV10", "starting_structure": "a calculated one from the Alexandria database"}, "ground_state": {"method": "r²SCAN+rVV10", "program": "dft", "energy_above_hull_meV_per_atom": 7, "magnetic_order": "none"}, "notes_on_the_results": {"notes": ["Without the coupling, the valence edge at Γ has three levels within 23 meV. With it, the second pair of levels there lies 17 meV lower than the first, and the third 848 meV lower. That fits one threefold level which the crystal field has split, with a split-off energy of 839 meV, though the levels' orbitals weren't examined.", "Without the coupling, the conduction edge isn't a threefold level that lies clear of the other bands, so it gets no split-off energy."]}, "run_times": {"this_property": ["r²SCAN single point, 2 runs (4 atoms): 6 s (64 k-points) and 8 s (256 k-points) on 4 vCPUs (AMD EPYC).", "r²SCAN single point with band energies, 2 runs (4 atoms, 64 k-points): 7 s (bands at 9 k-points) and 10 s (bands at 48 k-points) on 4 vCPUs (AMD EPYC).", "r²SCAN+SOC single point with band energies (4 atoms, 64 k-points, with a search for the band edges over many further k-points): 9 s on 16 vCPUs (AMD EPYC).", "Together these used 4.5 vCPU-minutes."]}}